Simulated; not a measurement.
{"formula": "GaCrTaO6", "space_group": "P4_2nm", "property": "relaxed structure and formation energy", "method": {"name": "r²SCAN", "program": "dft", "known_error": "On oxides and halides in our tests, it missed measured formation enthalpies by 0.07 eV per atom and volumes by 1% on average. Its competing phases and elements may have used any of our builds. Put on one zero, their energies agreed within 0.13 meV per atom in nine of ten, but about one magnetic run in fifty ended in another state."}, "notes": ["A learned potential took the relaxation's first steps, and DFT finished it. No distortion of lower symmetry was looked for, except any that an order of spins or orbitals brings, so the crystal may be unstable against one.", "The values with spin–orbit coupling rest on a further run, with no atom moved and the spins started along c. All the others leave it out.", "The hull is built from a list of measured and predicted phases of these elements, in the same method. Most of those were relaxed by a learned potential and then loosely by DFT, which in a few left the potential's cell as it was.", "In our tests the cohesive energies of 22 transition metals missed by 0.4 eV per atom on average, and a compound carries its elements' errors in proportion.", "A label such as O1 counts that element's sites, in the structure's order.", "Our list of phases has no other structure of this formula, so none was compared.", "r²SCAN can choose the wrong magnetic order, or give one to a crystal that really has none."], "caution": "Some of these results are doubtful; see the notes after them.", "structure": {"cell": {"a": 4.56, "c": 8.967}, "sites": [["Ga", "2a", 0, 0, 0], ["Cr", "2a", 0, 0, 0.3316], ["Ta", "2a", 0, 0, 0.6625], ["O", "4c", 0.1936, 0.1936, 0.1708], ["O", "4c", 0.1968, 0.1968, 0.4968], ["O", "4c", 0.2063, 0.2063, 0.8316]], "relaxed_in": "r²SCAN", "before_relaxation": {"source": "a calculated one from the Alexandria database", "space_group": "P4_2nm", "cell": {"a": 4.625, "c": 9.09}, "sites": [["Ga", "2a", 0, 0, 0], ["Cr", "2a", 0, 0, 0.3313], ["Ta", "2a", 0, 0, 0.6626], ["O", "4c", 0.1944, 0.1944, 0.1697], ["O", "4c", 0.1959, 0.1959, 0.4978], ["O", "4c", 0.2047, 0.2047, 0.8305]]}}, "values": {"formation_energy_eV_per_atom": -2.458, "energy_above_hull_meV_per_atom": 62, "cohesive_energy_eV_per_atom": 5.94, "band_gap_eV": 0.22, "gap_is_direct": false, "least_direct_gap_eV": 0.27, "density_g_per_cm3": 7.1, "volume_Å3_per_atom": 10.36, "magnetic_order": "ferromagnetic", "kind_of_order_is_decided_in_this_method": true, "net_moment_μB_per_formula_unit": 2.0, "formation_energy_with_spin_orbit_eV_per_atom": -2.457, "band_gap_with_spin_orbit_eV": 0.22, "dimensions_of_bonding": 3, "is_polar": true, "nearest_neighbours_Å": {"Cr–O": 1.89, "Ta–O": 1.95, "Ga–O": 1.96}, "neighbours": {"Ga": "6 O (2 at 1.96, 2 at 1.98 and 2 at 2.01 Å) [GaO₆ octahedron, angles 78 to 99°]", "Cr": "6 O (2 at 1.89, 2 at 1.91 and 2 at 1.95 Å) [CrO₆ octahedron, angles 81 to 99°]", "Ta": "6 O (2 at 1.95, 2 at 1.98 and 2 at 2.02 Å) [TaO₆ octahedron, angles 81 to 98°]", "O1": "1 Cr at 1.91 Å, 1 Ga at 1.98 Å and 1 Ta at 1.98 Å", "O2": "1 Cr at 1.95 Å, 1 Ta at 1.95 Å and 1 Ga at 1.96 Å", "O3": "1 Cr at 1.89 Å, 1 Ga at 2.01 Å and 1 Ta at 2.02 Å"}, "shortest_distances_of_other_pairs_Å": {"Cr–Ta": 2.97, "Ga–Cr": 2.97, "Ga–Ta": 3.03}, "lowest_mixture_of_other_formulas": [{"formula": "GaTaO4", "space_group": "P2/c", "share_of_atoms": 0.667, "formation_energy_eV_per_atom": -2.687, "structure_is_by_analogy": true}, {"formula": "CrO2", "space_group": "P4_2/mnm", "share_of_atoms": 0.333, "formation_energy_eV_per_atom": -2.185, "structure_is_from": "the Materials Project"}], "energy_above_that_mixture_meV_per_atom": 62}, "notes_on_the_results": {"notes": ["Through its 6 O, Ga shares edges with 1 Cr and 1 Ta, and corners with 4 Cr and 4 Ta. Through its 6 O, Cr shares edges with 1 Ga and 1 Ta, and corners with 4 Ga and 4 Ta. Through its 6 O, Ta shares edges with 1 Ga and 1 Cr, and corners with 4 Ga and 4 Cr.", "The formation energy is relative to α-Ga, antiferromagnetic bcc Cr, bcc Ta and O₂ molecules.", "The band gap is indirect, from Z to Γ. Both edges of the gap belong to the majority spin. The least direct gap within one spin lies at a point near k = (0, 0, 0.33). Here k is in the reciprocal axes of the conventional cell.", "Spin–orbit coupling changes the gap by at most a third, and on average narrows the direct gaps by under a third of the least one, so the bands are taken not to be inverted by it.", "Without a U, the gap in r²SCAN of a compound with moments on an open d shell can be several times too narrow."]}, "run_times": {"relaxation_and_ground_state": ["The learned potential PET-OMat, first guess at the structure, which DFT may not use (18 atoms): 13 s on 4 vCPUs (AMD EPYC).", "r²SCAN single point, 9 runs (18 atoms): from 19 s (100 k-points, light settings) to 51 s (192 k-points, spin-polarised) on 4 vCPUs (Intel Xeon), summing to 5.4 min.", "r²SCAN single point, 14 runs (spin-polarised): from 7 s (18 atoms, 256 k-points, light settings) to 4.1 min (72 atoms, 64 k-points, light settings) on 16 vCPUs, summing to 9.8 min.", "r²SCAN relaxation (18 atoms, 100 k-points, spin-polarised, 6 steps): 18 s on 16 vCPUs (Intel Xeon).", "r²SCAN single point with band energies, 3 runs (18 atoms, 256 k-points, spin-polarised): from 11 s (bands at 6 k-points) to 26 s (bands at 73 k-points) on 16 vCPUs, summing to 62 s.", "r²SCAN single point with band energies (18 atoms, 64 k-points, bands at 13 k-points, spin-polarised): 34 s on 4 vCPUs (Intel Xeon).", "r²SCAN+SOC single point with band energies, 2 runs (18 atoms, 64 k-points): 22 s (bands at 13 k-points) and 42 s (with a search for the band edges over many further k-points) on 16 vCPUs (Intel Xeon).", "Together these used 3.7 vCPU-hours."]}}